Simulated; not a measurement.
{"formula": "MgZr2In5", "space_group": "Pbam", "property": "plasma frequency and Fermi velocity", "method": {"name": "r²SCAN", "program": "The DFT code and BoltzTraP2 26.3.1", "known_error": "In our tests on 28 metals, its plasma frequencies missed the measured ones by 13% in the median and were mostly too high, most of all in the magnets Fe and FeSn, at 1.7 and 2.6 times the measured."}, "notes": ["BoltzTraP2 interpolated the bands from 5040 irreducible k-points. The sums over the Fermi surface are at 300 K, without spin–orbit coupling. The plasma frequency is Drude's, unscreened. All electrons are taken to have one mean free path λ, which isn't calculated. Correlations that make electrons heavier are left out."], "values": {"plasma_frequency_eV": 4.42, "rms_fermi_velocity_1e5_m_per_s": 6.74, "resistivity_times_mean_free_path_1e-16_ohm_m2": 19.0, "lowest_plasma_frequency_eV": 4.13, "highest_plasma_frequency_eV": 4.74, "resistivity_times_mean_free_path_along_best_axis_1e-16_ohm_m2": 17.8, "resistivity_times_mean_free_path_along_worst_axis_1e-16_ohm_m2": 20.1}, "structure": {"cell": {"a": 6.266, "b": 12.534, "c": 4.447}, "sites": [["Mg", "2a", 0, 0, 0], ["Zr", "4h", 0.2345, 0.3699, 0.5], ["In", "2c", 0, 0.5, 0], ["In", "4g", 0.0093, 0.7543, 0], ["In", "4h", 0.235, 0.1186, 0.5]], "relaxed_in": "r²SCAN", "starting_structure": "a calculated one from the Alexandria database"}, "ground_state": {"method": "r²SCAN", "program": "dft", "energy_above_hull_meV_per_atom": 10, "magnetic_order": "none"}, "notes_on_the_results": {"notes": ["The plasma frequency is 4.74 eV along a, 4.36 along c and 4.13 along b, with a root mean square of 4.42. On their own k-mesh, these sums have 0.36 states per eV and atom at the Fermi level.", "The resistivity times λ is 17.8 × 10⁻¹⁶ Ω m² along a, 19.2 along c and 20.1 along b, with a harmonic mean of 19.0."]}, "run_times": {"this_property": ["r²SCAN single point with band energies, 15 runs (16 atoms, 140 k-points): from 15 s (bands at 50 k-points) to 79 s (bands at 1,260 k-points) on 16 vCPUs (AMD EPYC), summing to 12 min.", "BoltzTraP2, band interpolation and Boltzmann transport, 5 runs (16 atoms, 10 bands): from 4 s (50 irreducible k-points) to 21 s (1,881 irreducible k-points) on 4 vCPUs (AMD EPYC), summing to 50 s.", "BoltzTraP2, band interpolation and Boltzmann transport (16 atoms, 10 bands, 5,040 irreducible k-points): 84 s on 32 vCPUs (AMD EPYC).", "Together these used 4.0 vCPU-hours."]}}